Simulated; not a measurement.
{"formula": "FeAl2S4", "space_group": "Fd-3m", "property": "magnetocrystalline anisotropy and orbital moments", "method": {"name": "r²SCAN with spin–orbit coupling, by second variation with a local stand-in for r²SCAN's exchange–correlation kernel in the spins' response", "program": "dft", "known_error": "On insulators with first-row d³ or high-spin d⁵ ions in our tests, it missed the measured anisotropy by up to 0.35 meV per magnetic atom."}, "notes": ["These values belong to the calculated collinear order, which may well not be the real one, and another order would have others.", "The finest k-mesh has 576 points, with 268 empty bands and a smearing of 0.1 eV.", "In the calculated order, spins are opposed in half of the Fe–Fe pairs at 4.34 Å. The real crystal's pattern can be another.", "The remaining notes are on the crystal's structure and ground state.", "r²SCAN can choose the wrong magnetic order, or give one to a crystal that really has none."], "caution": "Some of these results are doubtful; see the notes after them.", "values": {"anisotropy_constant_MJ_per_m3": null}, "structure": {"origin_choice": 2, "cell": {"a": 10.025}, "sites": [["Fe", "8a", 0.125, 0.125, 0.125], ["Al", "16d", 0.5, 0.5, 0.5], ["S", "32e", 0.2591, 0.2591, 0.2591]], "relaxed_in": "r²SCAN", "starting_structure": "a guess, made by putting other elements into another crystal's structure, and relaxing or resizing it with learned potentials"}, "ground_state": {"method": "r²SCAN", "program": "dft", "energy_above_hull_meV_per_atom": 0, "magnetic_order": "antiferromagnetic"}, "notes_on_the_results": {"notes": ["None of the figures below is given as a value, since r²SCAN loses the gap that the crystal has in its ground state.", "Spin–orbit coupling is added to the collinear state by second variation. In r²SCAN the spin moments within atomic spheres are Fe ±3.28, S ±0.04 μB.", "The easiest direction comes out as [011]. Spins along [0 1 −1] cost 0.0237 meV per magnetic atom more, and along a, the hardest, 0.0460. The barrier between the first two is K = 0.0302 MJ/m³, to within about 0.0067 from the k-points and their smearing. The order has less symmetry than the crystal, and this is for the domain whose spins are reversed by the shortest step along [101] and kept by that along [011].", "Orbital moments within atomic spheres, in second variation, with the spins along [011] and then along [0 1 −1], and positive where parallel to the atom's spin: Fe 0.060 and 0.060 μB.", "The remaining notes are on the crystal's structure and ground state.", "In its magnetic order, a distortion strains the crystal by up to 1.0%, which is averaged out in the structure that is given.", "Without a U, the gap in r²SCAN of a compound with moments on an open d shell can be several times too narrow."]}, "run_times": {"this_property": ["r²SCAN single point with force-theorem magnetic anisotropy, 3 runs (28 atoms, spin-polarised): from 81 s (32 k-points) to 7.9 min (72 k-points, 576-point k-mesh for the non-self-consistent bands) on 16 vCPUs (AMD EPYC), summing to 12 min.", "pymatgen, Ewald sums of magnetic dipoles: 1 s on 4 vCPUs (AMD EPYC).", "Together these used 3.1 vCPU-hours."]}}